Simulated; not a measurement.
{"formula": "WS2", "space_group": "P6_3/mmc", "property": "a dopant's or impurity's charge states, levels and formation energy", "of": {"defect": "Zr on W's site"}, "series": ["Guests on W's site in WS2 (P6_3/mmc)", "Zr on W's site in different crystals"], "results": {"r²SCAN+rVV10": {"method": {"name": "r²SCAN+rVV10 supercell at one k-point, searched from several starting structures in PBEsol, corrected for its size, and set against HSE06's band edges, with the energies of the states that are stable or nearly so from a larger supercell of 114 atoms at four k-points", "program": "VASP 6.6.1 for the supercells and the alignment of the band edges, and our DFT code for the host's permittivities, gap in HSE06 and competing phases, with our own scripts for the search, the relaxations and the size correction", "known_error": "As it's run here, against 33 measured levels of 4d and 5d metals on a site (21 in Si or Ge), this method was 0.18 eV off on average, or 14% of the gap (35% at worst), and mostly too high, where guessing mid-gap is 26% off. Any that it didn't find in the gap (5) count as at its edge. That passed our mark. The tests of the method as it's run here weren't blind: the calculation, and our rules for which values count, were refined after results on those cases had been seen, though nothing was fitted to them. Formation energies were checked only for 8 interstitial 3d metals in Si, and were 0.43 eV (16%) from measured ones on average, and mostly too low.", "formation_energies": "They are VASP's, all shifted by under 0.01 eV, which is our DFT code's difference from it on single points at a charge of −2, each with its own elements. That is because VASP's PAW files here are lighter."}, "values": {"host_band_gap_in_HSE06_eV": 1.58, "stable_charges": [0, -1, -2], "further_charges_may_be_stable": true, "transition_levels": [{"charges": "0/-1", "above_valence_band_eV": null, "below_conduction_band_eV": null}, {"charges": "-1/-2", "above_valence_band_eV": 0.67, "below_conduction_band_eV": 0.91}], "formation_energy_with_fermi_level_at_valence_band_top_eV": {"0": 1.6, "-1": 1.89, "-2": 2.56}, "formation_energy_with_fermi_level_in_mid_gap_eV": 0.98, "growth_for_these_energies": {"favours_the_defect": "most", "chemical_potentials_from_elements_at_0_K_eV": {"Zr": -2.75, "W": -0.09}, "in_equilibrium_with": ["solid ZrS₂ from the Materials Project"]}, "unpaired_electrons": {"0": 0, "-1": 1, "-2": 0}, "capture_of_a_carrier": {"check_of_the_relaxation_energy": {"method": "r²SCAN+rVV10 in VASP, on its own structures, corrected for each cell's size", "in_the_first_supercell_at_one_k_point_eV": 0.03, "in_114_atoms_with_four_k_points_eV": 0.01}, "charge_before": -1, "captures": "electron", "zero_phonon_line_eV": 0.91, "relaxation_energy_eV": 0.03, "mean_phonon_energy_meV": null, "huang_rhys_factor": null, "classical_barrier_to_nonradiative_capture_eV": null, "emission_peak_if_radiative_eV": 0.88, "emission_width_at_300_K_eV": 0.09}}, "bader_charges": {"method": "Bader's partition of r²SCAN+rVV10's density in our DFT code, on VASP's structures and spins, in units of e. They are usually much smaller than formal charges.", "by_the_cell's_charge": {"0": {"guest": 1.87, "atom_that_it_replaces": 1.46, "nearest_neighbours": [{"element": "S", "count": 6, "mean_charge": -0.81, "in_the_perfect_crystal": -0.73}]}, "−1": {"guest": 1.85, "atom_that_it_replaces": 1.46, "nearest_neighbours": [{"element": "S", "count": 6, "mean_charge": -0.84, "in_the_perfect_crystal": -0.73}]}, "−2": {"guest": 1.82, "atom_that_it_replaces": 1.46, "nearest_neighbours": [{"element": "S", "count": 6, "mean_charge": -0.87, "in_the_perfect_crystal": -0.73}]}}}, "second_code": {"method": "Our DFT code repeated the stable states in r²SCAN+rVV10 as single points on VASP's structures and spins, with its own PAW files and its own energies of the elements. It then searched each for a lower electronic state, with the spin free and the atoms held. The structures, the band edges, any change in a larger supercell and any hydrogen-like estimate are taken from the first calculation, so those aren't checked.", "levels_above_valence_band": {"(−1/−2)": {"VASP_eV": 0.67, "dft_eV": 0.65, "difference_as_percent_of_the_gap": -0.9}}, "formation_energy_from_the_elements_in_mid_gap": {"VASP_eV": -1.67, "dft_eV": -1.68, "difference_as_percent": -0.2}, "search_by_charge": {"0": "It found no state more than 0.05 eV lower.", "−1": "It found no state more than 0.05 eV lower.", "−2": "It found no state more than 0.05 eV lower."}}, "g0w0": {"method": "Our DFT code ran G₀W₀ from r²SCAN, without spin–orbit coupling, on the host's own cell, with a k-mesh of 5×5×2, and on the defect's closed shells, with the supercell's 54 sites and one k-point. A closed shell's quasiparticle gives the level with the atoms held, and our own code corrects that for the cell's size, taking its charge as a point. It also adds the change that treating the layers as dielectric slabs makes to r²SCAN+rVV10's level in that cell. VASP's energy of the relaxation that follows is added where an electron leaves, and subtracted where one arrives. A level that takes several electrons at once is the mean of its steps. These levels weren't converged in the cell's size or checked against measurements, and a d or f level can depend strongly on the functional from which G₀W₀ starts.", "host's_gap_eV": 1.58, "levels": {"(−1/−2)": {"r²SCAN+rVV10's_level_as_percent_of_HSE06's_gap": 42, "G₀W₀'s_level_above_its_valence_band_eV": 0.68, "as_percent_of_its_gap": 43, "steps": [{"from_charge": -2, "to_charge": -1, "G₀W₀'s_level_with_the_atoms_held_eV": 0.62, "r²SCAN+rVV10's_relaxation_energy_eV": 0.01, "change_in_a_larger_supercell_eV": 0.04}]}}}}, "HSE06": {"method": {"name": "HSE06 supercell at one k-point, with the atoms relaxed from where r²SCAN+rVV10 left them after a search in PBEsol, and corrected for its size, with r²SCAN+rVV10's changes of energy in a larger supercell of 114 atoms at four k-points", "program": "Our DFT code, after the semilocal runs in VASP 6.6.1, with our own scripts for the search, the relaxations and the size correction", "known_error": "As it's run here, against 33 measured levels of 4d and 5d metals on a site (21 in Si or Ge), this method was 0.12 eV off on average, or 10% of the gap (32% at worst), and mostly too high, where guessing mid-gap is 26% off. Any that it didn't find in the gap (6) count as at its edge. That passed our mark. The tests of the method as it's run here weren't blind: the calculation, and our rules for which values count, were refined after results on those cases had been seen, though nothing was fitted to them."}, "values": {"host_band_gap_eV": 1.59, "stable_charges": [0, -1, -2], "transition_levels": [{"charges": "0/-1", "above_valence_band_eV": 0.13, "below_conduction_band_eV": 1.46}, {"charges": "-1/-2", "above_valence_band_eV": 0.53, "below_conduction_band_eV": 1.06}], "capture_of_a_carrier": {"check_of_the_relaxation_energy": {"method": "r²SCAN+rVV10 in VASP, on its own structures, corrected for each cell's size", "in_the_first_supercell_at_one_k_point_eV": 0.03, "in_114_atoms_with_four_k_points_eV": 0.01}, "charge_before": -1, "captures": "electron", "zero_phonon_line_eV": 1.06, "relaxation_energy_eV": 0.02, "mean_phonon_energy_meV": null, "huang_rhys_factor": null, "classical_barrier_to_nonradiative_capture_eV": null, "emission_peak_if_radiative_eV": 1.04, "emission_width_at_300_K_eV": 0.08}}}, "DD-RSH-CAM": {"method": {"name": "DD-RSH-CAM supercell at one k-point, with the atoms relaxed from where r²SCAN+rVV10 left them after a search in PBEsol, and corrected for its size, with r²SCAN+rVV10's changes of energy in a larger supercell of 114 atoms at four k-points", "program": "Our DFT code, after the semilocal runs in VASP 6.6.1, with our own scripts for the search, the relaxations and the size correction", "known_error": "As it's run here, against 31 measured levels of 4d and 5d metals on a site (21 in Si or Ge), this method was 0.17 eV off on average, or 13% of the gap (32% at worst), and mostly too high, where guessing mid-gap is 25% off. Any that it didn't find in the gap (6) count as at its edge. That passed our mark. It gave no value for 2 more. The tests of the method as it's run here weren't blind: the calculation, and our rules for which values count, were refined after results on those cases had been seen, though nothing was fitted to them."}, "values": {"host_band_gap_eV": 1.62, "stable_charges": [0, -1, -2], "transition_levels": [{"charges": "0/-1", "above_valence_band_eV": 0.19, "below_conduction_band_eV": 1.43}, {"charges": "-1/-2", "above_valence_band_eV": 0.59, "below_conduction_band_eV": 1.03}], "capture_of_a_carrier": {"check_of_the_relaxation_energy": {"method": "r²SCAN+rVV10 in VASP, on its own structures, corrected for each cell's size", "in_the_first_supercell_at_one_k_point_eV": 0.03, "in_114_atoms_with_four_k_points_eV": 0.01}, "charge_before": -1, "captures": "electron", "zero_phonon_line_eV": 1.03, "relaxation_energy_eV": 0.03, "mean_phonon_energy_meV": null, "huang_rhys_factor": null, "classical_barrier_to_nonradiative_capture_eV": null, "emission_peak_if_radiative_eV": 1.0, "emission_width_at_300_K_eV": 0.1}}}}, "agreement": "The functionals r²SCAN+rVV10, HSE06 and DD-RSH-CAM agree that this defect can turn negative (an acceptor level), and that it is stable at a charge of 0, −1 and −2. A level counts here however deep it is, and needn't dope the crystal. Further charges may be stable in r²SCAN+rVV10. Of the levels that can be compared, (−1/−2) differs most: r²SCAN+rVV10, HSE06 and DD-RSH-CAM put it 42%, 33% and 36% of the way up their gaps, and differ by 9% of the gap. Levels that aren't settled in r²SCAN+rVV10 are left out of this comparison, and may differ more. These results aren't independent: the hybrids start from r²SCAN+rVV10's structures and spins, or from each other's, and try no other charge, and r²SCAN+rVV10 takes HSE06's band edges.", "formation_energy_from_the_elements_in_mid_gap": {"about": "The guest comes from its element at 0 K, and any atom that it replaces returns to its own, so no compound limits their chemical potentials. The Fermi level is in the middle of HSE06's gap, and each method has its own lowest charge there. The elements have r²SCAN's structures and magnetic orders in each method, but for weak moments and moves worth under 0.05 eV, and any change that r²SCAN found in a larger supercell is added in each. Unless it's noted otherwise, the r²SCAN and rev-vdW-DF2 values are VASP's, shifted by our DFT code's difference from it on single points in r²SCAN. The HSE06 value comes from the same code and supercells as its levels, with no dispersion forces. The rev-vdW-DF2 value comes from single points in VASP on r²SCAN's structures and spins, at each charge within 0.5 eV of the lowest in r²SCAN. HSE06's and rev-vdW-DF2's formation energies haven't been checked against measurements. HSE06's value rests on elemental W and Zr, and a hybrid is poorly suited to a metal with partly filled d bands.", "r²SCAN+rVV10": {"program": "VASP, shifted towards our DFT code", "charge": -2, "energy_eV": -1.68}, "HSE06": {"program": "our DFT code", "charge": -2, "energy_eV": -1.79, "by_charge_with_fermi_level_at_valence_band_top_eV": {"0": -0.85, "−1": -0.72, "−2": -0.2}}, "rev-vdW-DF2": {"program": "VASP, shifted towards our DFT code", "charge": -2, "energy_eV": -1.49}, "agreement": {"on_the_sign": "they agree", "spread_eV": 0.3, "spread_as_percent_of_the_mean_size": 18}}, "explaining_quantities": {"about": "These are for the first supercell, and the charges that came out stable, except those whose energy is only an estimate. Each functional relaxes from the last one's structure, and stops once it's predicted to gain under 8 meV more (16 in r²SCAN, after its first step), so distances may be a few hundredths of an Å off its own minimum, or still the last one's. One k-point can split bonds that should be equal, by as much as 6% for a soft centre in a narrow gap, and so a splitting of that size doesn't show a real distortion. A guest's move off its site may be false too. Orbitals are Kohn–Sham ones at the supercell's one k-point, which misses the band edges, and count from that functional's own valence-band top with no correction for the cell's charge, so they aren't transition levels. The nearest atoms needn't all be bonded.", "host_band_edges_on_r²SCAN+rVV10's_structure_with_the_mean_potentials_aligned": {"r²SCAN+rVV10": {"valence_band_top_eV": 0.0, "conduction_band_bottom_eV": 1.15}, "HSE06": {"valence_band_top_eV": -0.25, "conduction_band_bottom_eV": 1.33}}, "host_static_permittivity_in_r²SCAN_principal_values": [5.4, 13.3, 13.3], "r²SCAN+rVV10": {"moments_and_shares": "within VASP's atomic spheres", "nearest_atoms_of_the_replaced_atom_Å": {"S": [2.4, 2.4, 2.41, 2.41, 2.41, 2.41]}, "by_charge": {"0": {"no_atom_moved_in_this_functional": true, "nearest_atoms_Å": {"S": [2.48, 2.48, 2.5, 2.5, 2.5, 2.5]}, "guest_off_its_site_Å": 0.01, "largest_move_of_a_host_atom_Å": 0.11, "the_cell's_moment_μB": 0, "highest_filled_orbital": {"eV": -0.42, "percent_on_the_guest": 8}, "lowest_empty_orbital": {"eV": -0.01, "percent_on_the_guest": 8}}, "-1": {"no_atom_moved_in_this_functional": true, "nearest_atoms_Å": {"S": [2.49, 2.49, 2.5, 2.5, 2.51, 2.51]}, "guest_off_its_site_Å": 0.01, "largest_move_of_a_host_atom_Å": 0.1, "the_cell's_moment_μB": 1, "moment_on_the_guest_μB": 0.08, "highest_filled_orbital": {"eV": 0.08, "percent_on_the_guest": 8}, "lowest_empty_orbital": {"eV": 0.26, "percent_on_the_guest": 9}}, "-2": {"no_atom_moved_in_this_functional": true, "nearest_atoms_Å": {"S": [2.49, 2.49, 2.51, 2.51, 2.51, 2.51]}, "guest_off_its_site_Å": 0.01, "largest_move_of_a_host_atom_Å": 0.11, "the_cell's_moment_μB": 0, "highest_filled_orbital": {"eV": 0.44, "percent_on_the_guest": 10}, "lowest_empty_orbital": {"eV": 1.49, "percent_on_the_guest": 0}}}}, "HSE06": {"moments_and_shares": "Hirshfeld's and Voronoi's, in our DFT code", "nearest_atoms_of_the_replaced_atom_Å": {"S": [2.39, 2.39, 2.4, 2.4, 2.4, 2.4]}, "by_charge": {"0": {"no_atom_moved_in_this_functional": true, "nearest_atoms_Å": {"S": [2.48, 2.48, 2.49, 2.49, 2.5, 2.5]}, "guest_off_its_site_Å": 0.01, "largest_move_of_a_host_atom_Å": 0.11, "the_cell's_moment_μB": 0, "highest_filled_orbital": {"eV": -0.54, "percent_on_the_guest": 7}, "lowest_empty_orbital": {"eV": 0.2, "percent_on_the_guest": 8}}, "-1": {"no_atom_moved_in_this_functional": true, "nearest_atoms_Å": {"S": [2.48, 2.48, 2.5, 2.5, 2.5, 2.5]}, "guest_off_its_site_Å": 0.01, "largest_move_of_a_host_atom_Å": 0.1, "the_cell's_moment_μB": 1, "moment_on_the_guest_μB": 0.1, "highest_filled_orbital": {"eV": 0.03, "percent_on_the_guest": 8}, "lowest_empty_orbital": {"eV": 0.56, "percent_on_the_guest": 9}}, "-2": {"no_atom_moved_in_this_functional": true, "nearest_atoms_Å": {"S": [2.49, 2.49, 2.5, 2.5, 2.5, 2.5]}, "guest_off_its_site_Å": 0.01, "largest_move_of_a_host_atom_Å": 0.11, "the_cell's_moment_μB": 0, "highest_filled_orbital": {"eV": 0.44, "percent_on_the_guest": 9}, "lowest_empty_orbital": {"eV": 1.88, "percent_on_the_guest": 0}}}}, "DD-RSH-CAM": {"moments_and_shares": "Hirshfeld's and Voronoi's, in our DFT code", "nearest_atoms_of_the_replaced_atom_Å": {"S": [2.39, 2.39, 2.4, 2.4, 2.4, 2.4]}, "by_charge": {"0": {"nearest_atoms_Å": {"S": [2.48, 2.48, 2.49, 2.49, 2.5, 2.5]}, "guest_off_its_site_Å": 0.01, "largest_move_of_a_host_atom_Å": 0.11, "the_cell's_moment_μB": 0, "highest_filled_orbital": {"eV": -0.49, "percent_on_the_guest": 8}, "lowest_empty_orbital": {"eV": 0.31, "percent_on_the_guest": 8}}, "-1": {"no_atom_moved_in_this_functional": true, "nearest_atoms_Å": {"S": [2.48, 2.48, 2.5, 2.49, 2.5, 2.5]}, "guest_off_its_site_Å": 0.01, "largest_move_of_a_host_atom_Å": 0.1, "the_cell's_moment_μB": 1, "moment_on_the_guest_μB": 0.09, "highest_filled_orbital": {"eV": 0.05, "percent_on_the_guest": 8}, "lowest_empty_orbital": {"eV": 0.65, "percent_on_the_guest": 9}}, "-2": {"nearest_atoms_Å": {"S": [2.49, 2.49, 2.5, 2.5, 2.5, 2.5]}, "guest_off_its_site_Å": 0.0, "largest_move_of_a_host_atom_Å": 0.1, "the_cell's_moment_μB": 0, "highest_filled_orbital": {"eV": 0.43, "percent_on_the_guest": 9}, "lowest_empty_orbital": {"eV": 1.95, "percent_on_the_guest": 0}}}}}, "structure": {"host": {"relaxed_in": "r²SCAN+rVV10", "relaxed_by": "our DFT code", "cell": {"a": 3.17, "c": 12.494}, "sites": [["W", "2c", "1/3", "2/3", 0.25], ["S", "4f", "1/3", "2/3", 0.6249]], "starting_structure": "a measured one from the Crystallography Open Database"}, "defect_in_r²SCAN+rVV10": {"supercell_vectors_Å": [[9.511, 0.0, 0.0], [4.756, 8.237, 0.0], [0.0, 0.0, 12.494]], "the_16_nearest_atoms_from_the_guest_by_charge_Å": {"0": [["S", -1.66, -0.95, 1.59], ["S", -1.66, -0.95, -1.58], ["S", 1.69, -0.95, 1.58], ["S", 1.69, -0.95, -1.58], ["S", 0.02, 1.94, -1.58], ["S", 0.02, 1.94, 1.58], ["W", -1.6, -2.75, 0.0], ["W", -3.19, -0.01, 0.0], ["W", 1.63, -2.75, 0.0], ["W", -1.57, 2.79, 0.0], ["W", 3.2, -0.01, 0.0], ["W", 1.59, 2.78, 0.0], ["S", 0.02, -3.64, -1.54], ["S", 0.02, -3.64, 1.54], ["S", -3.15, 1.85, -1.54], ["S", -3.15, 1.85, 1.54]], "-1": [["S", -1.66, -0.95, 1.59], ["S", -1.66, -0.95, -1.59], ["S", 1.68, -0.95, -1.59], ["S", 1.68, -0.95, 1.59], ["S", 0.01, 1.94, 1.59], ["S", 0.01, 1.94, -1.59], ["W", -1.6, -2.76, 0.0], ["W", -3.19, 0.0, 0.0], ["W", 1.62, -2.75, 0.0], ["W", -1.57, 2.78, 0.0], ["W", 3.2, -0.01, 0.0], ["W", 1.59, 2.78, 0.0], ["S", 0.02, -3.64, -1.54], ["S", 0.02, -3.64, 1.55], ["S", -3.15, 1.84, 1.55], ["S", -3.15, 1.85, -1.55]], "-2": [["S", -1.66, -0.95, 1.6], ["S", -1.66, -0.95, -1.6], ["S", 1.68, -0.95, 1.6], ["S", 1.68, -0.95, -1.6], ["S", 0.01, 1.93, 1.6], ["S", 0.01, 1.93, -1.6], ["W", 1.61, -2.75, 0.0], ["W", -1.58, 2.77, 0.0], ["W", -1.6, -2.76, 0.0], ["W", -3.19, -0.01, 0.0], ["W", 1.59, 2.78, 0.0], ["W", 3.2, -0.01, 0.0], ["S", 0.01, -3.65, -1.55], ["S", 0.01, -3.65, 1.55], ["S", -3.16, 1.84, -1.55], ["S", -3.16, 1.84, 1.55]]}}}, "notes": {"on all the methods": ["Charges from +2 to −2 were calculated, in a supercell of 54 atoms whose images lie 9.5 Å apart. There, at one mean-value k-point, away from Γ, VASP relaxed 32 defect structures with PBEsol, and then, with r²SCAN+rVV10, the best at each charge that the defect held. A relaxation stops, often at its first step in the second functional, once it is predicted to gain under 4 meV more in the first or 8 meV in the second (16 after its first step), and that gain is counted. One that runs out of steps may have up to 50 meV left. The size correction (after Kumagai and Oba) uses a static permittivity of 5.4 to 13.3 by axis. That correction takes the crystal as uniform, and served for the search's comparisons of sites, structures and spins in PBEsol and r²SCAN+rVV10, and for relaxation energies. For the formation energies and levels it was then replaced, in each functional and supercell, by a like correction for a Gaussian charge in a stack of dielectric slabs, one for each layer, with 0.8 Å of vacuum between them and the same overall permittivities. That includes a dipole across the nearest gap between layers, whose size was matched to the far atoms' potentials. None of the tests against measurements used the slabs. Of the structures in PBEsol, 12 began from random distortions, at charges of 0, −1 and −2. Where PBEsol left other forms near the best there, the lowest few were relaxed in r²SCAN+rVV10 too. That stage found no clearly lower state that is counted.", "An electron that might trap itself beside it wasn't sought.", "Only the nearest neighbours are listed, so longer bonds may be left out.", "Every value leaves out spin–orbit coupling, which in r²SCAN+rVV10 narrows the host's gap by 0.05 eV (4%).", "The host was relaxed with its symmetry kept. On a coarser k-mesh that both codes took, VASP's gap with the supercell's PAW files differs from our DFT code's in HSE06 by +0.033 eV (+2.1%), and in DD-RSH-CAM by +0.042 eV (+2.6%). The conduction-band bottom is set by our DFT code's gap, so depths below it from VASP's cells would change by as much against VASP's own.", "DD-RSH-CAM's share of exact exchange comes from the electronic permittivity in r²SCAN, and wasn't made self-consistent. Fitted to the screening in the random-phase approximation on r²SCAN's bands, its inverse range is 1.40 Å⁻¹.", "The search can still miss a lower structure. In 91 settled defects of a random sample, twelve further random starting structures at each charge that they held lowered the least energy at some Fermi level by over 0.1 eV in 11, in r²SCAN's first supercell. The median of those falls was 0.4 eV (17% of the gap), and the largest 1.9 eV. Counting unstable charges too, 27 of 424 states fell by over 0.1 eV. This record's values include no such further random structures.", "To scale any error here, 0.1 eV is 6.3% of this crystal's gap in HSE06. The tests and other runs of ours that the methods' notes cite mostly used earlier builds of the programs."], "on r²SCAN+rVV10": ["Aligned by the mean electrostatic potential, HSE06's valence-band top lies 0.25 eV below r²SCAN+rVV10's, and its conduction-band bottom 0.19 eV above r²SCAN+rVV10's, whose gap is 1.15 eV with the supercell's settings. Unless it is said below, a deep level stays put while those edges move, so its depth changes by that edge's shift.", "With r²SCAN+rVV10, VASP also relaxed the states that are stable or nearly so in a larger supercell, of 114 atoms whose images lie 13.8 Å apart, and corrected them likewise. That changed their energies by −0.18 eV at 0, −0.10 eV at −1 and −0.06 eV at −2. In that cell they and the perfect crystal were last relaxed with four k-points in place of one, which by itself changed their energies by up to 0.01 eV. The results include those changes, while the structures and the relaxation that follows a capture are the first cell's. Any other charge takes the change of the nearest one that was repeated. Counting from the valence-band top, the first cell alone gave (0/−1) at 0.22 eV; (−1/−2) at 0.63 eV. Not all of that is settled.", "It isn't clear whether one of its orbitals shifts with a band edge from r²SCAN to HSE06, which leaves its donor level and its acceptor level unsettled.", "At a charge of 0, it has 6 S at 2.50 Å, where W had 6 S at 2.41 Å. At a charge of −1, with one unpaired electron and 73% of the atoms' spin on six W and one Zr, it has 6 S at 2.50 Å, where W had 6 S at 2.41 Å. At a charge of −2, it has 6 S at 2.50 Å, where W had 6 S at 2.41 Å.", "At a charge of −1 the defect can capture an electron from the conduction-band bottom, which frees 0.91 eV. The atoms then move, by 0.3 amu^½ Å in mass-weighted distance, and give 0.03 eV to phonons, so the emission peaks at 0.88 eV. They relax too little within the cell for the phonons' energy to be told from noise, but by a classical estimate the band is 0.09 eV wide at half its height at 300 K. As it came, that energy is 48 meV, for a Huang–Rhys factor of 0.5, which is only for information. The two states' parabolas cross 7.5 eV up, which is the classical barrier to capture without light. Any error in HSE06's gap passes into these energies. This isn't the light of a transition within Zr's own d or f shells, which wasn't calculated. With so little relaxation the barrier can't be told from noise either. In our tests of an earlier version of this method in GaN, emission peaks were 0.15 to 0.9 eV too low, or 4 to 26% of its gap.", "Each layer's mean position in its plane was held, since in a supercell one defect can make whole layers slide, as it couldn't in a large crystal. Where Zr has a partly filled d or f shell, its levels are less sure, since r²SCAN misplaces such a shell.", "These numbers aren't settled, and are only for information. With the Fermi level at the valence-band top, the formation energy came out at 3.62 eV at a charge of +2 and 2.43 eV at +1. Counted from the valence-band top, the runs put the level (0/−1) at 0.29 eV.", "With the Fermi level less than 0.30 eV below the conduction-band bottom its energy is below zero, so it would form until it had pushed the Fermi level back.", "The chemical potentials rest on energies at 0 K in r²SCAN+rVV10, by our DFT code, of the elements, the host and any competing phases, each relaxed within its symmetry and searched for lower magnetic states in small cells. Those phases were picked from lists of known and predicted crystals by earlier calculations and learned potentials' estimates, so one may have been missed. Unmeasured cells that seem to be only the host with a little of the guest weren't counted.", "The formation energy depends only on the difference between the two chemical potentials, and other pairs may give the same."], "on HSE06": ["Our DFT code then relaxed the perfect cell and six of the defect's structures in HSE06, on the same lattice but without dispersion forces. The perfect cell's atoms moved by up to 0.01 Å, which gained 0.04 eV, and the defect's structures were given the same moves beforehand. The valence-band top and the gap of 1.59 eV are HSE06's by our DFT code for the crystal's own cell, whose atoms were relaxed likewise, but on a k-mesh and with its symmetry kept. That widened the gap by 0.01 eV.", "At each structure's end our DFT code searched for a lower electronic state, with the net spin free. The atoms were held in that search, so it can miss a state that is lower only once they have moved. For the states that count it found none more than 0.03 eV lower.", "With r²SCAN+rVV10, VASP also relaxed the states that are stable or nearly so in a larger supercell, of 114 atoms whose images lie 13.8 Å apart, and corrected them likewise. That changed their energies by −0.18 eV at 0, −0.10 eV at −1 and −0.06 eV at −2. In that cell they and the perfect crystal were last relaxed with four k-points in place of one, which by itself changed their energies by up to 0.01 eV. HSE06 wasn't run in that cell, and its energies at those charges are given the same changes. Any other charge takes the change of the nearest one that was repeated.", "As the Fermi level rises through the gap, the defect's charge goes from 0 to −1, then −2. (0/−1) lies 0.13 eV above the valence-band top and 1.46 eV below the conduction-band bottom. (−1/−2) lies 0.53 eV above the valence-band top and 1.06 eV below the conduction-band bottom. No positive state was found to be stable in the gap.", "Counting from the valence-band top, the study from r²SCAN+rVV10's energies, in HSE06's gap of 1.58 eV on r²SCAN's structure, has (0/−1) at 0.29 eV; (−1/−2) at 0.67 eV. Not all of that study's levels are settled.", "At a charge of 0, it has 6 S at 2.49 Å, where W had 6 S at 2.40 Å. At a charge of −1, with one unpaired electron and 61% of the atoms' spin on six W and one Zr, it has 6 S at 2.49 Å, where W had 6 S at 2.40 Å. At a charge of −2, it has 6 S at 2.50 Å, where W had 6 S at 2.40 Å.", "In HSE06 some of the charge is in a band at a charge of +2, so that state is left out.", "The defect's own relaxation in HSE06 gained 0.00 eV at +1, 0.00 eV at 0, 0.00 eV at −1 and 0.00 eV at −2.", "At a charge of −1 the defect can capture an electron from the conduction-band bottom, which frees 1.06 eV. The atoms then move, by 0.3 amu^½ Å in mass-weighted distance, and give 0.02 eV to phonons, so the emission peaks at 1.04 eV. They relax too little within the cell for the phonons' energy to be told from noise, but by a classical estimate the band is 0.08 eV wide at half its height at 300 K. As it came, that energy is 46 meV, for a Huang–Rhys factor of 0.4, which is only for information. The two states' parabolas cross 13.3 eV up, which is the classical barrier to capture without light. Any error in HSE06's gap passes into these energies. This isn't the light of a transition within Zr's own d or f shells, which wasn't calculated. With so little relaxation the barrier can't be told from noise either. This hybrid's light, as it's calculated here, wasn't checked against measurement.", "Each layer's mean position in its plane was held, since in a supercell one defect can make whole layers slide, as it couldn't in a large crystal. Where Zr has a partly filled d or f shell, its levels are less sure, since its starting structures and spins come from semilocal functionals, and a hybrid too can misplace such a shell."], "on DD-RSH-CAM": ["Our DFT code then relaxed the perfect cell and six of the defect's structures in DD-RSH-CAM, on the same lattice but without dispersion forces. The perfect cell's atoms moved by up to 0.01 Å, which gained 0.03 eV, and the defect's structures were given the same moves beforehand. The valence-band top and the gap of 1.62 eV are DD-RSH-CAM's by our DFT code for the crystal's own cell, whose atoms were relaxed likewise, but on a k-mesh and with its symmetry kept. That widened the gap by 0.01 eV. DD-RSH-CAM's share of exact exchange falls from 100% at short range to 9% at long range, which is the inverse of the crystal's electronic permittivity, and is half way between at 0.3 Å. Where a band edge is made of d levels whose shell isn't full, DD-RSH-CAM's gap can be far too wide: by 1 to 3 eV in the monoxides from MnO to NiO (Liu et al., 2020, J. Phys.: Condens. Matter 32, 015502). In our tests it is 0.7 eV too wide in TiO₂, whose shell is empty, and in LiCoO₂, whose cobalt has no moment, it is 6.5 eV where HSE06 gives 4.2.", "At each structure's end our DFT code searched for a lower electronic state, with the net spin free. The atoms were held in that search, so it can miss a state that is lower only once they have moved. For the states that count it found none more than 0.03 eV lower.", "With r²SCAN+rVV10, VASP also relaxed the states that are stable or nearly so in a larger supercell, of 114 atoms whose images lie 13.8 Å apart, and corrected them likewise. That changed their energies by −0.18 eV at 0, −0.10 eV at −1 and −0.06 eV at −2. In that cell they and the perfect crystal were last relaxed with four k-points in place of one, which by itself changed their energies by up to 0.01 eV. DD-RSH-CAM wasn't run in that cell, and its energies at those charges are given the same changes. Any other charge takes the change of the nearest one that was repeated.", "As the Fermi level rises through the gap, the defect's charge goes from 0 to −1, then −2. (0/−1) lies 0.19 eV above the valence-band top and 1.43 eV below the conduction-band bottom. (−1/−2) lies 0.59 eV above the valence-band top and 1.03 eV below the conduction-band bottom. No positive state was found to be stable in the gap (though the crossing (+1/0) lies only 0.46 eV inside the valence band).", "Counting from the valence-band top, the study from r²SCAN+rVV10's energies, in HSE06's gap of 1.6 eV, has (0/−1) at 0.29 eV; (−1/−2) at 0.67 eV. That puts (0/−1) 1.29 eV and (−1/−2) 0.91 eV below HSE06's conduction-band bottom. Not all of that study's levels are settled.", "At a charge of 0, it has 6 S at 2.49 Å, where W had 6 S at 2.40 Å. At a charge of −1, with one unpaired electron and 61% of the atoms' spin on six W and one Zr, it has 6 S at 2.49 Å, where W had 6 S at 2.40 Å. At a charge of −2, it has 6 S at 2.50 Å, where W had 6 S at 2.40 Å.", "In DD-RSH-CAM some of the charge is in a band at a charge of +2, so that state is left out.", "The defect's own relaxation in DD-RSH-CAM gained 0.00 eV at +1, 0.00 eV at 0, 0.00 eV at −1 and 0.00 eV at −2.", "At a charge of −1 the defect can capture an electron from the conduction-band bottom, which frees 1.03 eV. The atoms then move, by 0.4 amu^½ Å in mass-weighted distance, and give 0.03 eV to phonons, so the emission peaks at 1.00 eV. They relax too little within the cell for the phonons' energy to be told from noise, but by a classical estimate the band is 0.10 eV wide at half its height at 300 K. As it came, that energy is 49 meV, for a Huang–Rhys factor of 0.6, which is only for information. The two states' parabolas cross 7.8 eV up, which is the classical barrier to capture without light. Any error in DD-RSH-CAM's gap passes into these energies. This isn't the light of a transition within Zr's own d or f shells, which wasn't calculated. With so little relaxation the barrier can't be told from noise either. This hybrid's light, as it's calculated here, wasn't checked against measurement.", "Each layer's mean position in its plane was held, since in a supercell one defect can make whole layers slide, as it couldn't in a large crystal. Where Zr has a partly filled d or f shell, its levels are less sure, since its starting structures and spins come from semilocal functionals, and a hybrid too can misplace such a shell."]}, "run_times": ["HSE06 single point, with a search for lower states, in our DFT code (54 atoms): 169 s on 8 vCPUs (AMD EPYC).", "HSE06 relaxation, with a search for lower states, in our DFT code, 5 runs (54 atoms): 97 to 1,134 s each on 8 vCPUs (AMD EPYC, Intel Xeon).", "HSE06 band edges of the host in our DFT code (6 atoms): 5 s on 16 vCPUs (AMD EPYC).", "HSE06 relaxation of the host's own cell in our DFT code (6 atoms): 15 s on 8 vCPUs (AMD EPYC).", "HSE06 band edges of the host in our DFT code (6 atoms): 19 s on 8 vCPUs (AMD EPYC).", "HSE06 relaxation, with a search for lower states, in our DFT code, 2 runs (54 atoms): 16 to 37 s each on one H200.", "DD-RSH-CAM single point, with a search for lower states, in our DFT code (54 atoms): 373 s on 8 vCPUs (AMD EPYC).", "DD-RSH-CAM relaxation, with a search for lower states, in our DFT code, 7 runs (54 atoms): 121 to 2,296 s each on 8 vCPUs (AMD EPYC, Intel Xeon).", "DD-RSH-CAM band edges of the host in our DFT code (6 atoms): 8 s on 16 vCPUs (AMD EPYC).", "DD-RSH-CAM relaxation of the host's own cell in our DFT code (6 atoms): 13 s on 8 vCPUs (AMD EPYC).", "DD-RSH-CAM band edges of the host in our DFT code (6 atoms): 12 s on 8 vCPUs (AMD EPYC).", "HSE06 single point, with a search for lower states, in our DFT code (54 atoms): 9 s on one H200.", "DD-RSH-CAM single point, with a search for lower states, in our DFT code (54 atoms): 14 s on one H200.", "HSE06 single point of a reference in our DFT code, 2 runs (1 to 2 atoms): 14 to 72 s each on 8 vCPUs (AMD EPYC, Intel Xeon).", "r²SCAN+rVV10 single point, with a search for lower states, in our DFT code, 4 runs (54 atoms): 24 to 158 s each on 8 vCPUs (AMD EPYC, Intel Xeon).", "r²SCAN+rVV10 single point of a reference in our DFT code, 2 runs (1 to 2 atoms): 5 to 17 s each on 8 vCPUs (Intel Xeon).", "G₀W₀ of the host in our DFT code (6 atoms): 26 s on 16 vCPUs (Intel Xeon).", "G₀W₀ of a doped supercell in our DFT code (54 atoms): 130 s on 16 vCPUs (Intel Xeon)."]}